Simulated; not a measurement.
{"formula": "CaGaGe3", "space_group": "P2_1/m", "property": "electric field gradients and quadrupole couplings", "method": {"name": "r²SCAN", "program": "dft", "known_error": "In our tests on 74 crystals, 83 quadrupole couplings of various elements lay typically 10% from the measured ones, and within 25% four times in five, though small ones can be far off."}, "notes": ["The gradients are for atoms at rest. Vzz is the tensor's principal value of largest size. A coupling is the size of eQVzz/h, for the isotope's tabulated quadrupole moment Q (Stone, IAEA, INDC(NDS)-0833, 2021). A site's number counts its element's sites in the structure's order."], "caution": "Some of these results are doubtful; see the notes after them.", "structure": {"cell": {"a": 4.258, "b": 8.208, "c": 6.758, "beta": 106.62}, "sites": [["Ca", "2e", 0.0033, 0.25, 0.0062], ["Ga", "2e", 0.2923, 0.25, 0.5969], ["Ge", "2e", 0.6949, 0.25, 0.3899], ["Ge", "4f", 0.4635, 0.0034, 0.8132]], "relaxed_in": "r²SCAN", "starting_structure": "a calculated one from the Alexandria database"}, "values": {"sites": {"Ca": {"Vzz_1e21_V_per_m2": -1.7, "asymmetry": 0.77, "isotope": "43Ca", "quadrupole_coupling_size_MHz": 1.68, "highest_NQR_line_MHz": 0.338}, "Ga": {"Vzz_1e21_V_per_m2": -1.51, "asymmetry": 0.2, "Vzz_axis": "towards a neighbouring Ge", "isotope": "69Ga", "quadrupole_coupling_size_MHz": 6.26, "highest_NQR_line_MHz": 3.15}, "Ge1": {"Vzz_1e21_V_per_m2": -5.82, "asymmetry": 0.7, "isotope": "73Ge", "quadrupole_coupling_size_MHz": 27.6, "highest_NQR_line_MHz": 4.41}, "Ge2": {"Vzz_1e21_V_per_m2": 5.86, "asymmetry": 0.63, "isotope": "73Ge", "quadrupole_coupling_size_MHz": 27.8, "highest_NQR_line_MHz": 4.48}}}, "ground_state": {"method": "r²SCAN", "program": "dft", "energy_above_hull_meV_per_atom": 112, "magnetic_order": "none"}, "notes_on_the_results": {"notes": ["By Löwdin's projections, Ga's p orbital along the axis of Vzz holds 0.72 electrons, and the two across it 0.67 each on average. These counts move charge from anions to cations, so they compare only between sites with like neighbours, and to about 0.03 electron. In our tests an imbalance of under 0.2 electron followed the gradient poorly.", "At Ca, Ge1 and Ge2, a coarser mesh of k-points may change the gradient by up to a quarter, or by 0.04 × 10²¹ V/m² where it is small."]}, "run_times": {"this_property": ["r²SCAN single point with electric field gradients, 2 runs (10 atoms): 26 s (832 k-points) and 54 s (1,764 k-points) on 16 vCPUs (Intel Xeon).", "r²SCAN single point (10 atoms, 360 k-points): 24 s on 16 vCPUs (Intel Xeon).", "Together these used 28 vCPU-minutes."]}}